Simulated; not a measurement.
{"formula": "Y4RuSe3", "space_group": "Cmmm", "property": "Mössbauer parameters", "of": {"nucleus": "99Ru"}, "method": {"name": "r²SCAN", "program": "dft", "known_error": "In our tests its isomer shifts missed 11 measured ones by 0.06 mm/s on average, of a range of 1.9."}, "notes": ["The parameters are for atoms at rest. Velocities are for the γ ray of 89.4 keV. The coupling is eQVzz, for the excited level's tabulated quadrupole moment Q of +231 mb (Stone, IAEA, INDC(NDS)-0833, 2021).", "The isomer shift is against Ru metal, from the density at the nucleus by a straight line that is fitted to the measured shifts of 11 sites. Four of those are complex ions, which we calculated in salts of our own choice. We haven't compared this nucleus's calculated couplings with measured ones."], "values": {"sites": {"Ru": {"isomer_shift_mm_per_s": 0.4, "quadrupole_coupling_mm_per_s": 1.64, "Vzz_1e21_V_per_m2": 21.2, "asymmetry": 0.49, "Vzz_axis": "along b (towards a neighbouring Y)"}}}, "structure": {"cell": {"a": 8.507, "b": 11.568, "c": 3.975}, "sites": [["Y", "4g", 0.2604, 0, 0], ["Y", "4j", 0, 0.2765, 0.5], ["Ru", "2c", 0.5, 0, 0.5], ["Se", "2d", 0, 0, 0.5], ["Se", "4e", 0.25, 0.25, 0]], "relaxed_in": "r²SCAN", "starting_structure": "a calculated one from the Alexandria database"}, "ground_state": {"method": "r²SCAN", "program": "dft", "energy_above_hull_meV_per_atom": 43, "magnetic_order": "none"}, "notes_on_the_results": {"notes": ["By Löwdin's projections, Ru's d orbitals hold 7.65 electrons, and dxy + dx²−y² − (dxz + dyz)/2 − dz² is +0.08, with z along the axis of Vzz. These counts move charge from anions to cations, so they compare only between sites with like neighbours, and to about 0.03 electron. A positive imbalance makes Vzz more positive, but uneven p orbitals, which aren't counted, often outweigh it."]}, "run_times": {"this_property": ["r²SCAN single point with electric field gradients, 2 runs (8 atoms): 15 s (960 k-points) and 25 s (2,112 k-points) on 16 vCPUs (AMD EPYC).", "r²SCAN single point (8 atoms, 432 k-points): 30 s on 4 vCPUs (AMD EPYC).", "Together these used 13 vCPU-minutes."]}}